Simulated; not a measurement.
{"formula": "Ni5Al2Ge", "space_group": "I4/mmm", "property": "electric field gradients and quadrupole couplings", "method": {"name": "r²SCAN", "program": "our DFT code", "known_error": "In our tests on 74 crystals, 83 quadrupole couplings of various elements lay typically 10% from the measured ones, and within 25% four times in five, though small ones can be far off."}, "notes": ["The gradients are for atoms at rest. Vzz is the tensor's principal value of largest size. A coupling is the size of eQVzz/h, for the isotope's tabulated quadrupole moment Q (Stone, IAEA, INDC(NDS)-0833, 2021). A site's number counts its element's sites in the structure's order."], "caution": "Some of these results are doubtful; see the notes after them.", "values": {"sites": {"Ni1": {"Vzz_1e21_V_per_m2": -5.01, "asymmetry": 0.0, "isotope": "61Ni", "quadrupole_coupling_size_MHz": 19.6, "highest_NQR_line_MHz": 9.81}, "Ni2": {"Vzz_1e21_V_per_m2": -3.53, "asymmetry": 0.09, "isotope": "61Ni", "quadrupole_coupling_size_MHz": 13.8, "highest_NQR_line_MHz": 6.93}, "Al": {"Vzz_1e21_V_per_m2": -0.73, "asymmetry": 0.0, "Vzz_axis": "along c", "isotope": "27Al", "quadrupole_coupling_size_MHz": 2.59, "highest_NQR_line_MHz": 0.776}, "Ge": {"Vzz_1e21_V_per_m2": 2.05, "asymmetry": 0.0, "isotope": "73Ge", "quadrupole_coupling_size_MHz": 9.7, "highest_NQR_line_MHz": 1.62}}}, "structure": {"cell": {"a": 3.708, "c": 13.306}, "sites": [["Ni", "2a", 0, 0, 0], ["Ni", "8g", 0, 0.5, 0.1262], ["Al", "4e", 0, 0, 0.2462], ["Ge", "2b", 0, 0, 0.5]], "relaxed_in": "r²SCAN", "starting_structure": "a calculated one from the Alexandria database"}, "ground_state": {"method": "r²SCAN", "program": "our DFT code", "energy_above_hull_meV_per_atom": 61, "magnetic_order": "none"}, "notes_on_the_results": {"notes": ["By Löwdin's projections, Al's p orbital along the axis of Vzz holds 0.96 electrons, and the two across it 0.79 each on average. These counts move charge from anions to cations, so they compare only between sites with like neighbours, and to about 0.03 electron. In our tests an imbalance of under 0.2 electron followed the gradient poorly.", "The gradient at Ni1 and Ni2 is less sure than the known error says. In our repeats of gradients over 0.3 × 10²¹ V/m² that passed our other checks, our DFT code's and VASP's sizes differed by over a quarter at 17 of 48 sites of Ni and 12 of 44 of Ir, against 4% of all others.", "At Ni1, Ni2 and Ge, a coarser mesh of k-points may change the gradient by up to a quarter, or by 0.04 × 10²¹ V/m² where it is small."]}, "run_times": {"this_property": ["Our DFT code, r²SCAN single point with electric field gradients (8 atoms, 4,608 k-points): 17 s on 16 vCPUs (AMD EPYC).", "Our DFT code, r²SCAN single point with electric field gradients (8 atoms, 2,304 k-points): 39 s on 4 vCPUs (AMD EPYC).", "Our DFT code, r²SCAN single point (8 atoms, 1,125 k-points): 29 s on 4 vCPUs (AMD EPYC).", "Together these used 9.1 vCPU-minutes."]}}